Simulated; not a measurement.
{"formula": "InGa3Sb4", "space_group": "P-43m", "property": "barrier to an ion's migration", "of": {"ion": "In", "charge": 3, "mechanism": "interstitial", "path": "the easiest"}, "method": {"name": "HSE06 in a supercell, on paths from nudged elastic bands in the learned potential PET-MAD", "program": "The DFT code, with UPET 0.3.1 and ASE 3.30 for the paths", "known_error": "In our tests on 21 barriers of charged defects in insulators, nearly all of them vacancies, HSE06 missed the measured one by 0.16 eV on average and was too low in 17, where r²SCAN missed by 0.13 eV; none of those had a charge of over 2, for which supercells err more."}, "notes": ["Those differ slightly, which adds to the error of any difference between the runs, and can by itself fail a check.", "The values leave out spin–orbit coupling.", "The remaining notes are on the crystal's structure and ground state.", "With spin–orbit coupling a gap in r²SCAN+rVV10 is usually too narrow, so it needn't be nearer the real one than the gap without."], "caution": "Some of these results are doubtful; see the notes after them.", "values": {"barrier_eV": null}, "structure": {"cell": {"a": 6.211}, "sites": [["In", "1a", 0, 0, 0], ["Ga", "3c", 0, 0.5, 0.5], ["Sb", "4e", 0.2583, 0.2583, 0.2583]], "relaxed_in": "r²SCAN+rVV10", "starting_structure": "an ordered model of a disordered alloy, made by putting other elements into a structure from the Materials Project or the Crystallography Open Database and relaxing it with the learned potential PET-OMat"}, "ground_state": {"method": "r²SCAN+rVV10", "program": "dft", "energy_above_hull_meV_per_atom": 14, "magnetic_order": "none"}, "notes_on_the_results": {"notes": ["No barrier is given, since with the charge of In as a simple ion, the supercell of one of the interstitial's forms has no gap left in HSE06, so either that isn't its charge, a level is partly filled, or the supercell is too small.", "The search ran in the learned potential PET-MAD, in a supercell of 64 atoms that repeats every 12.4 Å, with the crystal's lattice held. The interstitial is made by adding In³⁺, against a uniform background charge. A real interstitial may take a lower charge than that. The lattice is r²SCAN+rVV10's, and HSE06's own could give another barrier. Nothing is added to HSE06 for the dispersion forces that the ground state's method has.", "r²SCAN+rVV10 by the DFT code ran first, and put the saddle that seems to limit the path at 0.64 eV, with no correction for the cell's size. That isn't HSE06's value. The semilocal functional's forces were already small for the interstitial, which it left as the potential had relaxed it.", "As the potential relaxes it in this supercell, without DFT, the interstitial can rest in several forms. Form A is at (0.25, 0.25, 0.75), with 3 Ga at 2.84 Å and 1 In at 2.93 Å. Form B, which is 0.17 eV higher, is at (0.00, 0.00, 0.50), with 4 Sb at 2.89 Å, 4 Ga at 3.18 Å and 2 In at 3.19 Å. Form C, which is 0.56 eV higher, is at (0.50, 0.50, 0.50), with 4 Sb at 2.81 Å and 6 Ga at 3.19 Å.", "Energies are counted from the interstitial's lowest form, and the potential's values, in the same supercell, are in brackets. Those, and the lengths of the hops, come from structures that the potential relaxed and DFT didn't. The interstitial's hop calculated in HSE06 is one from form A to form B, of 2.68 Å along ⟨111⟩, with its saddle at 0.51 eV (0.95).", "The potential's own energies, on structures that it relaxed and DFT didn't, give 0.95 eV in this supercell. Taken as they stand, DFT's give a path in all three directions at 0.51 eV. That figure fails a check, so it may be far off, and doesn't count as a value.", "In the supercell the potential has 0.95 eV for the saddle that limits its own easiest path, and on the same structures, with no atom moved, a second potential, PET-OMat, has 1.00 eV.", "The remaining notes are on the crystal's structure and ground state.", "In r²SCAN+rVV10, a gap as narrow as this crystal's is often half the real one, or less."]}, "run_times": {"this_property": ["HSE06 single point (8 atoms, 32 k-points): 9 s on 16 vCPUs (AMD EPYC).", "HSE06 single point (65 atoms, 4 k-points, charged cell): 97 s on 32 vCPUs (AMD EPYC).", "r²SCAN+rVV10 single point (8 atoms, 32 k-points): 5 s on 4 vCPUs (AMD EPYC).", "r²SCAN+rVV10 single point, 3 runs (65 atoms, 4 k-points, charged cell): 16 to 20 s each on 16 vCPUs (AMD EPYC), summing to 55 s.", "The learned potential PET-MAD, relaxations and nudged elastic bands for an interstitial's hops (65 atoms, at least 3 paths, minima and saddles relaxed again with 257 atoms): 62 s on 16 vCPUs (Intel Xeon).", "The learned potential PET-MAD, finite-difference Hessian to precondition DFT's steps, 2 runs (65 atoms): 71 to 73 s each on 4 vCPUs (AMD EPYC).", "HSE06 single point, 3 runs (65 atoms, 4 k-points, charged cell): from 17 min to 3.3 h (spin-polarised) on 32 vCPUs (AMD EPYC), summing to 3.9 h.", "Together these used 126 vCPU-hours."]}}